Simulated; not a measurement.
{"formula": "Ir2NbGa", "space_group": "I4/mmm", "property": "Bader charges", "method": {"name": "r²SCAN, with Bader's analysis of the density", "program": "our DFT code", "known_error": "In our tests on over 100 crystals, our DFT code's and VASP's mean charges of an element differed by 0.01 e in the median, and by about 0.3 e at most, in perchlorates, where our DFT code's match a calculation with all the electrons."}, "notes": ["A Bader charge is not an oxidation state: in a salt it's usually smaller, and in an alloy it also counts how the atoms share the space.", "Our own script averages the atoms' charges, and gives any maximum of the density on a bond between two like atoms of a non-metal or metalloid to those atoms.", "Electrons between the atoms, as in an electride, count as an atom's unless the density has a maximum there.", "The values leave out spin–orbit coupling."], "values": {"mean_charges_e": {"Ir": -1.02, "Nb": 1.54, "Ga": 0.5}, "mean_basin_volumes_Å3": {"Ir": 18.4, "Nb": 11.8, "Ga": 11.4}}, "structure": {"cell": {"a": 4.018, "c": 7.442}, "sites": [["Ir", "4d", 0, 0.5, 0.25], ["Nb", "2a", 0, 0, 0], ["Ga", "2b", 0, 0, 0.5]], "relaxed_in": "r²SCAN", "starting_structure": "a calculated one from the Alexandria database"}, "ground_state": {"method": "r²SCAN", "program": "our DFT code", "energy_above_hull_meV_per_atom": 21, "magnetic_order": "none"}, "run_times": {"this_property": ["Our DFT code, r²SCAN single point with Bader charges (4 atoms, 3,456 k-points): 22 s on 4 vCPUs (AMD EPYC)."]}}